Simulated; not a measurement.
{"formula": "Rb3K3FeBr8", "space_group": "C2/m", "property": "relaxed structure and formation energy", "method": {"name": "r²SCAN+U+rVV10 (U = 2.5 eV on Fe)", "program": "dft", "known_error": "On oxides and halides with a U in our tests, it missed measured formation enthalpies by 0.03 eV per atom and volumes by 2% on average. Its competing phases and elements may have used any of our builds. Put on one zero, their energies agreed within 0.13 meV per atom in nine of ten, but about one magnetic run in fifty ended in another state."}, "notes": ["A learned potential took the relaxation's first steps, and DFT finished it. No distortion of lower symmetry was looked for, except any that an order of spins or orbitals brings, so the crystal may be unstable against one.", "The hull is built from a list of measured and predicted phases of these elements, in the same method. Most of those were relaxed by a learned potential and then loosely by DFT, which in a few left the potential's cell as it was.", "The energies of the metals with a U, and of O₂, F₂ and Cl₂, each have a shift that is fitted to measured formation enthalpies.", "A label such as Rb1 counts that element's sites, in the structure's order.", "The formation energy is relative to bcc Rb, bcc K, Fe's fitted energy and solid Br₂.", "Our list of phases has no other structure of this formula, so none was compared.", "In our tests on five chlorides and bromides, the gap in r²SCAN with a U was up to 1.5 eV too narrow.", "r²SCAN+U+rVV10 can choose the wrong magnetic order, or give one to a crystal that really has none.", "With a U, an order of the d orbitals can distort a crystal far more than it really does."], "caution": "Some of these results are doubtful; see the notes after them.", "structure": {"cell": {"a": 15.93, "b": 9.209, "c": 9.401, "beta": 124.27}, "sites": [["Rb", "2a", 0, 0, 0], ["Rb", "4e", 0.25, 0.25, 0], ["K", "2d", 0, 0.5, 0.5], ["K", "4f", 0.25, 0.25, 0.5], ["Fe", "2c", 0, 0, 0.5], ["Br", "4i", 0.2074, 0, 0.7004], ["Br", "4i", 0.2547, 0, 0.2639], ["Br", "8j", 0.0034, 0.2083, 0.3026]], "relaxed_in": "r²SCAN+U+rVV10 (U = 2.5 eV on Fe)", "before_relaxation": {"source": "a calculated one from the Alexandria database", "space_group": "R-3m", "cell": {"a": 9.411, "c": 23.702}, "sites": [["Rb", "9d", 0.5, 0, 0.5], ["K", "9e", 0.5, 0, 0], ["Fe", "3a", 0, 0, 0], ["Br", "6c", 0, 0, 0.2544], ["Br", "18h", 0.1366, 0.8634, 0.0653]]}}, "values": {"formation_energy_eV_per_atom": -1.726, "energy_above_hull_meV_per_atom": 39, "band_gap_eV": 3.19, "gap_is_direct": true, "least_direct_gap_eV": 3.19, "density_g_per_cm3": 3.11, "volume_Å3_per_atom": 37.99, "magnetic_order": "ferromagnetic", "kind_of_order_is_decided_in_this_method": false, "net_moment_μB_per_formula_unit": 4.0, "dimensions_of_bonding": 3, "is_polar": false, "nearest_neighbours_Å": {"Fe–Br": 2.69, "K–Br": 3.23, "Rb–Br": 3.35}, "neighbours": {"Rb1 and Rb2": "6 Br at 3.35 to 3.41 Å [RbBr₆ octahedron, angles 69 to 111°]", "K1 and K2": "6 Br at 3.23 to 3.29 Å [KBr₆ octahedron, angles 70 to 110°]", "Fe": "6 Br (4 at 2.69 and 2 at 2.73 Å) [FeBr₆ octahedron]", "Br1 and Br3": "1 Fe at 2.69 to 2.73 Å, 2 K at 3.28 to 3.29 Å and 2 Rb at 3.40 to 3.41 Å", "Br2": "3 K at 3.23 Å and 3 Rb (2 at 3.35 and 1 at 3.36 Å)"}, "lowest_mixture_of_other_formulas": [{"formula": "KBr", "space_group": "Fm-3m", "share_of_atoms": 0.4, "formation_energy_eV_per_atom": -1.979, "structure_is_from": "the Materials Project"}, {"formula": "RbFeBr3", "space_group": "P6_3/mmc", "share_of_atoms": 0.333, "formation_energy_eV_per_atom": -1.331, "structure_is_by_analogy": true}, {"formula": "RbBr", "space_group": "Pm-3m", "share_of_atoms": 0.267, "formation_energy_eV_per_atom": -1.985, "structure_is_from": "the Materials Project"}], "energy_above_that_mixture_meV_per_atom": 39}, "notes_on_the_results": {"notes": ["Another state ties with parallel spins, which are shown by convention.", "The crystal's structure is within 0.1 Å of space group R-3m.", "The crystal's relaxation began in space group R-3m with 15 atoms in the primitive cell, and didn't keep that symmetry.", "The RbBr in the mixture lies 3 meV per atom below its usual form, which is in space group Fm-3m (COD 9009737).", "The magnetic order is undecided, since the lowest states are too close to rank with confidence. The spins lie 9.2 Å or more apart and hardly couple, so they would be paramagnetic at all but the lowest temperatures.", "Occupations of the d shells' natural orbitals, out of 1 for each spin, with U = 2.5 eV on Fe: Fe, majority 1.00 × 5 and minority 0.99, 0.12, 0.09, 0.02 × 2.", "The electrons with a U may settle in several states, and this is the lowest that a search found in this cell. The orbitals with a U have less symmetry than the starting structure, and the atoms were free to follow.", "The band gap is direct, at the zone-boundary point k = (1, 0, 0). Both edges of the gap belong to the minority spin. Here k is in the reciprocal axes of the conventional cell."]}, "run_times": {"relaxation_and_ground_state": ["The learned potential PET-OMat, first guess at the structure, which DFT may not use (15 atoms): 9 s on 4 vCPUs (AMD EPYC).", "r²SCAN+U+rVV10 single point (15 atoms, 16 k-points, spin-polarised): 35 s on 4 vCPUs (AMD EPYC).", "r²SCAN+U+rVV10 search for the lowest filling of the orbitals, 3 runs (15 atoms, spin-polarised, light settings): from 50 s (6 k-points) to 4.7 min (9 k-points) on 4 vCPUs (Intel Xeon), summing to 8.4 min.", "r²SCAN+U+rVV10 single point, 8 runs (15 atoms): from 16 s (16 k-points, light settings) to 48 s (16 k-points, spin-polarised) on 4 vCPUs (Intel Xeon), summing to 4.0 min.", "r²SCAN+U+rVV10 single point, 8 runs (spin-polarised, light settings): from 9 s (30 atoms, 8 k-points) to 35 s (30 atoms, 18 k-points) on 16 vCPUs (Intel Xeon), summing to 2.3 min.", "r²SCAN+U+rVV10 relaxation, 5 runs (spin-polarised): from 14 s (15 atoms, 16 k-points, 2 steps) to 77 s (30 atoms, 32 k-points, 2 steps) on 16 vCPUs (Intel Xeon), summing to 2.5 min.", "r²SCAN+U+rVV10 single point with band energies, 3 runs (15 atoms, 4×4×4 k-mesh, spin-polarised): from 23 s (bands at 17 k-points) to 50 s (bands at 68 k-points) on 16 vCPUs (Intel Xeon), summing to 96 s.", "Together these used 2.6 vCPU-hours."]}}